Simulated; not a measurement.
{"formula": "La5NSe4", "space_group": "I4/mmm", "property": "optical response and colour of a metal", "method": {"name": "r²SCAN+rVV10", "program": "dft", "known_error": "In our tests on 21 metals, its reflectance near 633 nm missed the measured one by 4 percentage points in the median, but by 19 to 28 in copper, TiN and AuAl₂, and in an earlier test by 38 in VN."}, "notes": ["The spectrum is that of independent particles, without local fields or spin–orbit coupling. The free electrons' damping isn't calculated, but taken as 0.1 eV. The transitions between bands are smeared by 0.1 eV, and their lifetimes, which would smooth peaks and dips, are left out.", "A reflectance is a flat surface's at normal incidence, and the colour is that of its mirror reflection in daylight. They and ε are means over polarisations. The film is free-standing and has that mean ε, and the sunlight is AM1.5G. The sphere is far smaller than the wavelength, and a value for a range is a mean over photon energy. The dip is the lowest clear local minimum from 390 to 750 nm, and its place is only rough.", "r²SCAN+rVV10 misplaces the f levels of La, so the transitions from or to them are unreliable.", "The lowest plasmon is taken as the first energy at which ε₁ rises through zero with an ε₂ under 2, or under 5 if that zero is sharp. The strongest peak of energy loss can lie far higher."], "values": {"unscreened_plasma_energy_of_free_electrons_eV": 3.9, "least_unscreened_plasma_energy_over_polarisations_eV": 2.9, "polarisation_of_plasmon_and_onset": "across c", "lowest_plasmon_eV": 2.0, "interband_onset_eV": null, "width_of_clear_window_above_plasmon_eV": 0.0, "reflectance_percent": {"450 nm": 15, "550 nm": 10, "633 nm": 26, "650 nm": 34}, "permittivity_at_633_nm": {"ε1": -0.42, "ε2": 1.9}, "dip_in_reflectance": {"wavelength_nm": 570, "reflectance_percent": 9}, "interband_ε2": {"0.5 eV": 24, "0.75 eV": 14, "1 eV": 13, "1.25 eV": 5.6, "1.5 eV": 2.8, "2 eV": 1.7, "3 eV": 2.2, "5 eV": 7.6}, "plasmonic_quality_−ε1/ε2_at_633_nm": 0.22, "colour_CIELAB": {"L*": 42, "a*": 19, "b*": -6, "C*": 19}, "sunlight_absorbed_by_an_opaque_piece_percent": 53, "daylight_through_a_10_nm_film_percent": 81, "width_of_hyperbolic_range_eV": 0.0, "absorption_of_a_small_sphere_in_water_um2_per_um3": {"400 to 700 nm": 18, "700 to 1350 nm": 24}, "mean_interband_ε2_from_800_to_2500_nm": 11}, "structure": {"cell": {"a": 4.22, "c": 29.685}, "sites": [["La", "2a", 0, 0, 0], ["La", "4e", 0, 0, 0.202], ["La", "4e", 0, 0, 0.418], ["N", "2b", 0, 0, 0.5], ["Se", "4e", 0, 0, 0.0996], ["Se", "4e", 0, 0, 0.306]], "relaxed_in": "r²SCAN+rVV10", "starting_structure": "a calculated one from the Alexandria database"}, "ground_state": {"method": "r²SCAN+rVV10", "program": "dft", "energy_above_hull_meV_per_atom": 83, "magnetic_order": "none"}, "notes_on_the_results": {"notes": ["The free electrons' plasma energy is 3.90 eV (4.3 across c and 2.9 along c). The plasmon is given for light polarised across c, where the crystal conducts best. With the transitions between bands, the lowest plasmon lies at 2.00 eV, where that polarisation's ε₁ rises through zero and ε₂, with the free electrons' part, is 1.7. By axis, the lowest plasmons are: 2.00 eV across c and 2.00 eV (a zero at 0.75 eV is too damped) along c.", "Up to 8 eV, the mean ε₂ of the transitions between bands has a local peak of 8.7 at 5.4 eV. For light polarised across c, the ε₂ of the transitions between bands is already over 1 at 0.3 eV, the lowest energy that is looked at, so no onset is given. It is over 1 at the plasmon, so no clear window, in which it would stay under 1, opens there.", "At 633 nm, depending on the polarisation, it reflects 25% across c and 27% along c, a contrast of 2 points.", "Between 0.5 and 5 eV, a small sphere of it in water absorbs with its most prominent peak at 1.70 eV, where its cross-section for each volume is 70 μm² per μm³ and ε is −3.2 + 1.9i for the polarisation that absorbs most. The sphere's plasmon needs ε₁ near −3.5 and a small ε₂.", "From 6.43 eV to 7.04 eV, ε₁ is negative for one polarisation and positive for another, and that is the widest of several such stretches. But to count as hyperbolic it has to be larger in size than ε₂ in both, and no such range is 0.05 eV wide. Within that stretch it comes nearest at 6.60 eV, where ε is 1.6 + 7.5i across c and −1.3 + 8.3i along c."]}, "run_times": {"this_property": ["r²SCAN+rVV10 single point with independent-particle optics (10 atoms, 200 k-points, 197 bands, k·p interpolation between the k-points): 3.0 min on 4 vCPUs (Intel Xeon)."]}}